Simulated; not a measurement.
{"series": "Ions by the loss of F from SiFₙ(OH), in the gas", "what_changes": "the number of F ligands, n", "about": "These values are gathered from the members' own records, and the series may have further members that aren't given here. A pair of members is compared in the methods that have both. The methods disagree on it if two put it in opposite orders, each by more than any stated margin, and it's otherwise too close to tell if one is within that margin. Signs are counted likewise. A percentage is null where the mean size is within the margin. Agreement between methods doesn't show that they're right.", "quantities": [{"quantity": "the threshold at 0 K of dissociative attachment, with the electron on what is lost, in eV", "methods_and_checks": ["A threshold is the least energy that an electron has to bring for the parts at rest, with no barrier or resonance calculated, and a negative one means that the step gives out energy. Single points in PySCF, in a triple-zeta basis with diffuse functions (quadruple zeta for CCSD(T)), on ωB97X-D3(BJ) structures, with a shared spin–orbit shift and, unless the value is vertical, zero-point energy. A member may never have been made. Each ion has the lowest form that any start reached. Other isomers weren't searched for, and may lie lower. Thresholds of attachment aren't checked against measurements."], "members": [{"member": "e⁻ + SiF(OH) → Si(OH) + F⁻", "ωB97M-V": 3.26, "PBE0-D3(BJ)": 3.09, "r²SCAN-D4": 3.14, "B2GP-PLYP-D3(BJ)": 3.12, "CCSD(T)": 3.19}, {"member": "e⁻ + SiF2(OH) → SiF(OH) + F⁻", "ωB97M-V": 0.97, "PBE0-D3(BJ)": 1.3, "r²SCAN-D4": 1.51, "B2GP-PLYP-D3(BJ)": 1.17, "CCSD(T)": 1.17}, {"member": "e⁻ + SiF3(OH) → SiF2(OH) + F⁻", "ωB97M-V": 3.71, "PBE0-D3(BJ)": 3.54, "r²SCAN-D4": 3.56, "B2GP-PLYP-D3(BJ)": 3.61, "CCSD(T)": 3.76}], "agreement": {"margin": 0.05, "all methods": {"on_each_member's_sign": {"agree": 3, "disagree": 0}, "on_each_pair's_order": {"agree": 3, "disagree": 0}}, "PBE0-D3(BJ) against ωB97M-V": {"on_each_member's_sign": {"agree": 3, "disagree": 0}, "on_each_pair's_order": {"agree": 3, "disagree": 0}, "mean_difference": -0.00333, "mean_absolute_difference_as_percent_of_the_mean_size": 8.4, "mean_absolute_difference_in_changes_between_members_as_percent_of_their_mean_size": 18.2}, "r²SCAN-D4 against ωB97M-V": {"on_each_member's_sign": {"agree": 3, "disagree": 0}, "on_each_pair's_order": {"agree": 3, "disagree": 0}, "mean_difference": 0.09, "mean_absolute_difference_as_percent_of_the_mean_size": 10.2, "mean_absolute_difference_in_changes_between_members_as_percent_of_their_mean_size": 25.2}, "B2GP-PLYP-D3(BJ) against ωB97M-V": {"on_each_member's_sign": {"agree": 3, "disagree": 0}, "on_each_pair's_order": {"agree": 3, "disagree": 0}, "mean_difference": -0.0133, "mean_absolute_difference_as_percent_of_the_mean_size": 5.5, "mean_absolute_difference_in_changes_between_members_as_percent_of_their_mean_size": 12.4}, "CCSD(T) against ωB97M-V": {"on_each_member's_sign": {"agree": 3, "disagree": 0}, "on_each_pair's_order": {"agree": 3, "disagree": 0}, "mean_difference": 0.06, "mean_absolute_difference_as_percent_of_the_mean_size": 4.0, "mean_absolute_difference_in_changes_between_members_as_percent_of_their_mean_size": 9.9}}}, {"quantity": "the threshold at 0 K of dissociative ionisation, in eV", "methods_and_checks": ["A threshold is the least energy that an electron has to bring for the parts at rest, with no barrier or resonance calculated, and a negative one means that the step gives out energy. Single points in PySCF, in a triple-zeta basis with diffuse functions (quadruple zeta for CCSD(T)), on ωB97X-D3(BJ) structures, with a shared spin–orbit shift and, unless the value is vertical, zero-point energy. A member may never have been made. Each ion has the lowest form that any start reached. Other isomers weren't searched for, and may lie lower. The check that follows covers only the members that are marked as within it. On 16 measured thresholds of dissociative ionisation (of halomethanes, three hydrides and three carbonyls), ωB97M-V is off by a mean of 0.25 eV (2.1%), which passes the limit of 3% that was set beforehand, as do its trends."], "members": [{"member": "e⁻ + SiF(OH) → Si(OH)⁺ + F + 2 e⁻", "ωB97M-V": 13.02, "PBE0-D3(BJ)": 13.09, "r²SCAN-D4": 13.23, "B2GP-PLYP-D3(BJ)": 13.06, "CCSD(T)": 13.16}, {"member": "e⁻ + SiF2(OH) → SiF(OH)⁺ + F + 2 e⁻", "ωB97M-V": 14.22, "PBE0-D3(BJ)": 14.26, "r²SCAN-D4": 14.36, "B2GP-PLYP-D3(BJ)": 14.29, "CCSD(T)": 14.42}, {"member": "e⁻ + SiF3(OH) → SiF2(OH)⁺ + F + 2 e⁻", "ωB97M-V": 15.15, "PBE0-D3(BJ)": 15.1, "r²SCAN-D4": 15.21, "B2GP-PLYP-D3(BJ)": 15.17, "CCSD(T)": 15.3}], "agreement": {"margin": 0.05, "all methods": {"on_each_member's_sign": {"agree": 3, "disagree": 0}, "on_each_pair's_order": {"agree": 3, "disagree": 0}}, "PBE0-D3(BJ) against ωB97M-V": {"on_each_member's_sign": {"agree": 3, "disagree": 0}, "on_each_pair's_order": {"agree": 3, "disagree": 0}, "mean_difference": 0.02, "mean_absolute_difference_as_percent_of_the_mean_size": 0.4, "mean_absolute_difference_in_changes_between_members_as_percent_of_their_mean_size": 5.6}, "r²SCAN-D4 against ωB97M-V": {"on_each_member's_sign": {"agree": 3, "disagree": 0}, "on_each_pair's_order": {"agree": 3, "disagree": 0}, "mean_difference": 0.137, "mean_absolute_difference_as_percent_of_the_mean_size": 1.0, "mean_absolute_difference_in_changes_between_members_as_percent_of_their_mean_size": 7.0}, "B2GP-PLYP-D3(BJ) against ωB97M-V": {"on_each_member's_sign": {"agree": 3, "disagree": 0}, "on_each_pair's_order": {"agree": 3, "disagree": 0}, "mean_difference": 0.0433, "mean_absolute_difference_as_percent_of_the_mean_size": 0.3, "mean_absolute_difference_in_changes_between_members_as_percent_of_their_mean_size": 2.3}, "CCSD(T) against ωB97M-V": {"on_each_member's_sign": {"agree": 3, "disagree": 0}, "on_each_pair's_order": {"agree": 3, "disagree": 0}, "mean_difference": 0.163, "mean_absolute_difference_as_percent_of_the_mean_size": 1.2, "mean_absolute_difference_in_changes_between_members_as_percent_of_their_mean_size": 2.8}}}, {"quantity": "the threshold at 0 K of dissociative attachment, with the electron on what remains, in eV", "methods_and_checks": ["A threshold is the least energy that an electron has to bring for the parts at rest, with no barrier or resonance calculated, and a negative one means that the step gives out energy. Single points in PySCF, in a triple-zeta basis with diffuse functions (quadruple zeta for CCSD(T)), on ωB97X-D3(BJ) structures, with a shared spin–orbit shift and, unless the value is vertical, zero-point energy. A member may never have been made. Each ion has the lowest form that any start reached. Other isomers weren't searched for, and may lie lower. Thresholds of attachment aren't checked against measurements."], "members": [{"member": "e⁻ + SiF(OH) → Si(OH)⁻ + F", "ωB97M-V": 6.28, "PBE0-D3(BJ)": 5.8, "r²SCAN-D4": 5.84, "B2GP-PLYP-D3(BJ)": 6.13, "CCSD(T)": 6.12}, {"member": "e⁻ + SiF2(OH) → SiF(OH)⁻ + F", "ωB97M-V": 4.46, "PBE0-D3(BJ)": 4.44, "r²SCAN-D4": 4.66, "B2GP-PLYP-D3(BJ)": 4.62, "CCSD(T)": 4.6}, {"member": "e⁻ + SiF3(OH) → SiF2(OH)⁻ + F", "ωB97M-V": 4.87, "PBE0-D3(BJ)": 4.85, "r²SCAN-D4": 5.06, "B2GP-PLYP-D3(BJ)": 5.02, "CCSD(T)": 5.07}], "agreement": {"margin": 0.05, "all methods": {"on_each_member's_sign": {"agree": 3, "disagree": 0}, "on_each_pair's_order": {"agree": 3, "disagree": 0}}, "PBE0-D3(BJ) against ωB97M-V": {"on_each_member's_sign": {"agree": 3, "disagree": 0}, "on_each_pair's_order": {"agree": 3, "disagree": 0}, "mean_difference": -0.173, "mean_absolute_difference_as_percent_of_the_mean_size": 3.3, "mean_absolute_difference_in_changes_between_members_as_percent_of_their_mean_size": 25.3}, "r²SCAN-D4 against ωB97M-V": {"on_each_member's_sign": {"agree": 3, "disagree": 0}, "on_each_pair's_order": {"agree": 3, "disagree": 0}, "mean_difference": -0.0167, "mean_absolute_difference_as_percent_of_the_mean_size": 5.3, "mean_absolute_difference_in_changes_between_members_as_percent_of_their_mean_size": 35.2}, "B2GP-PLYP-D3(BJ) against ωB97M-V": {"on_each_member's_sign": {"agree": 3, "disagree": 0}, "on_each_pair's_order": {"agree": 3, "disagree": 0}, "mean_difference": 0.0533, "mean_absolute_difference_as_percent_of_the_mean_size": 2.9, "mean_absolute_difference_in_changes_between_members_as_percent_of_their_mean_size": 17.0}, "CCSD(T) against ωB97M-V": {"on_each_member's_sign": {"agree": 3, "disagree": 0}, "on_each_pair's_order": {"agree": 3, "disagree": 0}, "mean_difference": 0.06, "mean_absolute_difference_as_percent_of_the_mean_size": 3.2, "mean_absolute_difference_in_changes_between_members_as_percent_of_their_mean_size": 19.8}}}]}